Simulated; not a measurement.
{"stack_from_the_bottom_up": "Ru2Al3(110) | about 7.5 F atoms per nm² | Ru2Al3(110)", "subject": "The electrical resistance and the adhesion of a join that holds foreign atoms, such as an etch, a precursor or the air leaves, as at the floor of a via in a chip's wiring.", "series": ["Conductors on both sides of about 7.5 F atoms per nm² (what changes is the conductor)", "About 7.5 foreign atoms per nm² between two crystals of Ru2Al3(110) (what changes is their element)"], "method": {"structure": "Plane-wave PAW r²SCAN in our DFT code, at 0 K, with a smooth cutoff centred on 570 eV and no spin–orbit coupling. The slab has 110 atoms and 62 Å², with vacuum beyond it and a dipole correction. Its crystals share one plane lattice, at which each bulk was relaxed along the normal. Each lead's outer planes keep that bulk's spacing, and the upper ones move as one block. The rest was relaxed with 12 k-points in the plane and 0.2 eV of Gaussian smearing, with spin. The candidate forms were ranked without spin, and only the lowest few were tried with it.", "search": "The learned potentials PET-MAD-XS and PET-MAD proposed forms, in 2,970 relaxations and short anneals. Those varied each crystal's translation and twin, the foreign atoms' places, those of a compound's unlike atoms, and the number of each lead's atoms at its face (by whole formula units), which come from or go to its bulk. The first, independent searches ended 0.04, 0.14, 0.16 and 0.23 J/m² over PET-MAD's lowest, and others went on from their forms, so a lower one may well exist. r²SCAN relaxed 13 forms, and the lowest that kept both leads' crystals whole is given. The faces, their orientation and the repeat were chosen, and the foreign atoms were kept at the join and from forming a gas's molecules, so their loss wasn't tried.", "resistance": "Landauer transmission at zero bias between two semi-infinite perfect crystals, from plane-wave PAW DFT in our DFT code, in r²SCAN, PBEsol and LDA, all on one structure. The junction's potential comes from a slab of 210 atoms, with about 15 Å or more of each crystal, k-points that span 38 Å or more, a Gaussian smearing of 0.1 eV and no search for lower electronic states. Each crystal's potential comes from a bulk run of its own. The plane waves fade out smoothly around 570 eV in r²SCAN, 510 eV in PBEsol and 570 eV in LDA. The conductance per area, G, is averaged over the electrons' energies at 300 K, with the atoms at rest, and is summed over 86 inequivalent k-points in r²SCAN, on a fixed mesh of 14×12. With G₁ and G₂ the perfect crystals' ballistic conductances, the specific resistance is 1/G − (1/G₁ + 1/G₂)/2, a formula that takes the arriving electrons' directions to be randomised. G is both spins' sum, as if they mixed freely in the crystals. 1 fΩ m² is 10⁻¹⁵ Ω m².", "adhesion": "The work of separation is the least that was found for a cut at the join, with the foreign atoms free to take any place on either face, so a fast crack may need more. The leads' atoms only relax after each such move, though that can rebuild a face. None comes from or goes to the bulk on parting, so the faces keep any vacancies of the join. The potentials relaxed 921 partings, and r²SCAN their best 6. Those came from two independent searches, whose works differed by 0.07 J/m² (2.8%). They tried other places for the foreign atoms only in cuts that ran among them or within about a plane of the nearest, though then from any depth, and only relaxed the other cuts. Each half keeps the stack's plane lattice, and was shaken and relaxed by r²SCAN, with no other search for reconstructions. The energies are single points with 30 k-points and 0.15 eV of smearing, extrapolated to none, each with a search for lower electronic states, which tries other magnetic orders in r²SCAN only. PBEsol and RPBE use r²SCAN's structures, scaled evenly to their own mean volume of the two leads."}, "checks_and_errors": {"resistance": "This method missed its lab check. On sharp joins of 27 pairs of elemental metals, the main method differed from the resistances measured in cold, mostly sputtered multilayers by a factor of 1.8 on average, with 16 too high, and several off by over threefold. A magnet counted by a quarter of the sum of its two spins' resistances. Without the 4 pairs that mix most in those samples the mean factor was 1.6. Where two pairs' measurements differ by over 75%, it ordered them rightly 83% of the time. Through a layer of h-BN it was many orders of magnitude under the one measurement, whose transferred sheet may not have been in clean contact. We found no usable measurement for a conducting liner, a residue or a compound's join. As a second code, SIESTA with TBtrans repeated 88 of our smaller junctions in PBEsol, on the same structures and by the same formula. Of those, 53 had a liner or residue, and 81 were drawn at random. It gave no result on 2 more. It hadn't finished 2 more. Our DFT code's whole resistance differed from SIESTA's by a median 1.9%, and by at most 17%.", "adhesion": "Works of adhesion missed our lab check, on 12 similar pairs, nearly all with Cu. Clean cells at 0 K differed from the measurements, most of which were made hot, by 99% of their size on average (10 too high).", "our_tests_of_these_stacks": "In 12 stacks, longer leads with refined k-points moved the resistance by under 4%, but by 9% through graphene. In eight, denser k-points moved the work by under 1%. The structure is far less sure. Nearly tied forms have differed twofold in resistance. In ten such joins a repeat of 1.6 to 2 times the area, with nearly the same amount, changed the resistance by a median 11% and by up to 33%. It changed the work by a median 11% and by up to 43%, except that the weakest join's doubled. Those changes include any misses of the searches. In 12 drawn at random, a search of twice the effort from another seed ended over 0.01 J/m² lower twice and higher twice, by up to 0.09 J/m² (about 4% of a typical work). ", "limits": "A join with foreign atoms is in the lowest form that was found with the conductors' faces free to rearrange, and not as a process would leave it. Leads of one conductor are aligned or twinned, so their clean join has no ordinary grain boundary and little or no resistance, whereas two conductors' has its own. The repeat is too small for wide islands. Semilocal functionals can make an oxide or a halide conduct too well."}, "layers_in_r²SCAN": {"lower Ru2Al3": {"crystal": "Os2Al3 type", "surface_cells": 2, "principal_strains_in_the_plane_percent": [0.0, 0.0], "strain_along_the_normal_percent": 0.0}, "F": {"atoms": {"F": 5}, "atoms_per_nm2": 8.0, "range_of_their_heights_A": 2.22}, "upper Ru2Al3": {"crystal": "Os2Al3 type", "surface_cells": 2, "principal_strains_in_the_plane_percent": [0.0, 0.0], "strain_along_the_normal_percent": 0.0, "least_angle_between_its_closest_rows_and_those_of_the_crystal_below_deg": 0}, "the_conductor's_atoms_at_the_join_beyond_two_perfect_faces": 5}, "resistance": {"by_method": {"r²SCAN": {"specific_resistance_fOhm_m2": 5.22, "conductance_per_fOhm_m2": 0.1396, "perfect_crystal's_ballistic_conductance_per_fOhm_m2": 0.514, "percent_of_channels_reflected": 72.8, "specific_resistance_by_spin_fOhm_m2": {"up": 10.2, "down": 10.6}, "change_in_the_resistance_on_every_other_k_point_percent": 0.3}, "PBEsol": {"specific_resistance_fOhm_m2": 4.42, "conductance_per_fOhm_m2": 0.1576, "perfect_crystal's_ballistic_conductance_per_fOhm_m2": 0.52, "percent_of_channels_reflected": 69.7, "specific_resistance_by_spin_fOhm_m2": {"up": 9.3, "down": 8.4}, "change_in_the_resistance_on_every_other_k_point_percent": 0.3}, "LDA": {"specific_resistance_fOhm_m2": 4.05, "conductance_per_fOhm_m2": 0.1675, "perfect_crystal's_ballistic_conductance_per_fOhm_m2": 0.52, "percent_of_channels_reflected": 67.8, "specific_resistance_by_spin_fOhm_m2": {"up": 8.3, "down": 7.89}, "change_in_the_resistance_on_every_other_k_point_percent": -0.3}}, "range_across_methods_as_percent_of_their_mean": 25.6, "what_it_adds_to_a_via_of_10_by_10_nm_in_r²SCAN_ohm": 52.2, "spin": "r²SCAN's resistance is with spin, and with moments of up to 1.4 μB at or near the join. Without spin the same structure has 4.09 fΩ m² (22% less). PBEsol and LDA kept moments too, so the value without spin needn't be the truer one.", "r²SCAN_without_spin": {"specific_resistance_fOhm_m2": 4.09, "conductance_per_fOhm_m2": 0.1657, "perfect_crystal's_ballistic_conductance_per_fOhm_m2": 0.514, "percent_of_channels_reflected": 67.8, "change_in_the_resistance_on_every_other_k_point_percent": -1.1}}, "adhesion": {"the weakest cut": {"work_of_separation_J_m2": {"r²SCAN": 2.51, "PBEsol": 2.55, "RPBE": 1.85}, "F_atoms_on_each_half": {"lower": 1, "upper": 4}, "outer_layers_of_each_relaxed_half_ending_at_its_face": {"lower": "6 Al + 4 Ru / 6 Al + 3 Ru / 1 F", "upper": "5 Al + 5 Ru (over 0.8 Å) / 4 Al + 2 F + 2 Ru / 2 F"}, "work_functions_of_the_parted_faces_in_r²SCAN_eV": {"lower half": 4.57, "upper half": 4.83}}}, "other_low_forms": [{"r²SCAN_energy_over_the_given_form_J_m2": 0.016, "r²SCAN_specific_resistance_fOhm_m2": 5.11}, {"r²SCAN_energy_over_the_given_form_J_m2": 0.017, "r²SCAN_specific_resistance_fOhm_m2": 5.02, "spin": "Unlike the given form's, its transmission has no moments."}], "with_copper_for_comparison": {"Cu(111) | about 7.5 F atoms per nm² | Cu(111)": {"specific_resistance_fOhm_m2": {"r²SCAN": 1.11, "PBEsol": 1.05, "LAK": 1.14}, "work_of_separation_J_m2": {"r²SCAN": 1.47, "PBEsol": 1.47, "RPBE": 0.62}, "notes": ["On parting, 1 Cu of the leads moved by over 1 Å (up to 2.7), and the work includes whatever that rebuilding gains."]}}, "bonds_and_charges_in_r²SCAN": {"F": {"its_atoms": {"F": {"atoms": 5, "mean_bader_charge_e": -0.97, "mean_hirshfeld_moment_muB": 0.0}}, "their_neighbours": {"F-F": {"shortest_A": 2.42}, "F-Al": {"shortest_A": 1.75, "within_2.14_A": {"for_each_atom": 2.0, "mean_A": 1.83}}, "F-Ru": {"shortest_A": 2.41, "within_2.42_A": {"for_each_atom": 0.2, "mean_A": 2.41}}}, "the_leads'_atoms_within_its_range_of_heights": {"Ru": {"atoms": 2, "mean_bader_charge_e": -2.48, "mean_hirshfeld_moment_muB": 0.1}, "Al": {"atoms": 4, "mean_bader_charge_e": 2.08, "mean_hirshfeld_moment_muB": 0.0}}, "the_leads'_atoms_that_it_touches_beyond_that_range": {"Ru": {"atoms": 1, "mean_bader_charge_e": -2.82, "mean_hirshfeld_moment_muB": 0.02}, "Al": {"atoms": 5, "mean_bader_charge_e": 2.02, "mean_hirshfeld_moment_muB": 0.01}}}, "the leads' deeper relaxed planes": {"lower Ru2Al3": {"Ru": {"atoms": 8, "mean_bader_charge_e": -3.05, "mean_hirshfeld_moment_muB": 0.0}, "Al": {"atoms": 12, "mean_bader_charge_e": 1.96, "mean_hirshfeld_moment_muB": 0.0}}, "upper Ru2Al3": {"Al": {"atoms": 12, "mean_bader_charge_e": 1.98, "mean_hirshfeld_moment_muB": 0.0}, "Ru": {"atoms": 8, "mean_bader_charge_e": -2.84, "mean_hirshfeld_moment_muB": 0.01}}}, "net_bader_charge_e_per_nm2": {"F": -7.8}}, "notes": ["From the bottom up, the repeat's layers of atoms around the F are 6 Al + 4 Ru / 6 Al + 3 Ru + 1 F / 4 Al + 4 F + 2 Ru (over 0.8 Å) / 5 Al + 5 Ru / 6 Al + 4 Ru, with 2.2, 2.1, 2.2 and 2.2 Å between their mean heights. The plane there that the fewest bonds between the leads' atoms cross has 50% as many as in the lower crystal, counting a bond as fading from 2.73 to 3.05 Å.", "In LDA: some or all of the moments that the run started with faded.", "The largest moment between the leads is 1.4 μB in r²SCAN, 0.7 μB in PBEsol and 0.2 μB in LDA.", "r²SCAN found moments of up to 1.4 μB in the stack and 1.3 μB in the upper half, counting the slab's far faces.", "PBEsol found moments of up to 0.6 μB in the stack and 0.7 μB in the upper half, counting the slab's far faces.", "RPBE found moments of up to 1.0 μB in the stack and 0.9 μB in the upper half, counting the slab's far faces."], "structure": {"about": "The relaxed slab. Its first 20 atoms and its next 20 are perfect crystal, which the lower and the upper lead continue.", "cell_A": [[7.467, 0.0, 0.0], [2.5361, 8.3256, 0.0], [0.0, 0.0, 37.0]], "atoms_A": [["Ru", 3.348, 5.804, 8.676], ["Ru", 2.08, 1.641, 8.676], ["Ru", 7.923, 6.685, 8.676], ["Ru", 6.655, 2.522, 8.676], ["Al", 6.085, 4.97, 8.676], ["Al", 4.817, 0.807, 8.676], ["Al", 5.186, 7.519, 8.676], ["Al", 3.918, 3.356, 8.676], ["Al", 0.0, 0.0, 8.676], ["Al", 1.268, 4.163, 8.676], ["Ru", 3.982, 7.885, 6.5], ["Ru", 2.714, 3.722, 6.5], ["Ru", 6.021, 0.44, 6.5], ["Ru", 7.289, 4.603, 6.5], ["Al", 6.719, 7.051, 6.5], ["Al", 5.451, 2.888, 6.5], ["Al", 3.284, 1.274, 6.5], ["Al", 4.552, 5.437, 6.5], ["Al", 0.634, 2.081, 6.5], ["Al", 1.902, 6.244, 6.5], ["Al", 6.223, 4.956, 26.183], ["Al", 4.955, 0.793, 26.183], ["Al", 1.406, 4.148, 26.183], ["Al", 2.674, 8.311, 26.183], ["Al", 2.305, 1.6, 26.183], ["Al", 3.573, 5.763, 26.183], ["Ru", 4.143, 3.315, 26.183], ["Ru", 5.411, 7.477, 26.183], ["Ru", 7.035, 2.434, 26.183], ["Ru", 8.303, 6.596, 26.183], ["Al", 5.589, 2.874, 28.358], ["Al", 6.857, 7.037, 28.358], ["Al", 0.771, 2.067, 28.358], ["Al", 2.04, 6.23, 28.358], ["Al", 4.207, 7.844, 28.358], ["Al", 2.939, 3.681, 28.358], ["Ru", 3.509, 1.233, 28.358], ["Ru", 4.777, 5.396, 28.358], ["Ru", 6.401, 0.352, 28.358], ["Ru", 7.669, 4.515, 28.358], ["Ru", 8.16, 6.643, 17.45], ["Ru", 2.701, 3.666, 15.086], ["Ru", 6.09, 0.43, 15.257], ["Ru", 5.549, 2.901, 19.571], ["Al", 6.92, 6.999, 15.357], ["Al", 4.985, 0.829, 17.614], ["Al", 8.7, 4.213, 17.273], ["Al", 4.578, 5.281, 15.153], ["Al", 3.254, 1.243, 15.223], ["Al", 1.905, 6.172, 15.144], ["Ru", 2.085, 1.634, 13.013], ["Ru", 3.373, 5.818, 13.048], ["Ru", 6.63, 2.526, 13.029], ["Ru", 7.921, 6.695, 13.06], ["Al", 4.8, 0.8, 13.052], ["Al", 6.084, 5.002, 13.022], ["Al", 3.955, 3.344, 12.993], ["Al", 5.174, 7.53, 12.986], ["Al", 8.721, 4.17, 13.032], ["Al", -0.003, 0.012, 12.999], ["Ru", 2.712, 3.727, 10.834], ["Ru", 3.973, 7.885, 10.841], ["Ru", 7.297, 4.603, 10.854], ["Ru", 6.003, 0.442, 10.849], ["Al", 5.452, 2.892, 10.831], ["Al", 6.724, 7.045, 10.841], ["Al", 4.55, 5.438, 10.84], ["Al", 3.293, 1.268, 10.839], ["Al", 1.901, 6.255, 10.85], ["Al", 0.625, 2.07, 10.846], ["Al", 5.416, 2.829, 15.269], ["Al", 6.918, 7.03, 19.733], ["Al", 0.848, 2.063, 19.572], ["Al", 2.164, 6.186, 19.584], ["Al", 4.22, 7.84, 19.597], ["Al", 3.052, 3.671, 19.443], ["Ru", 3.56, 1.24, 19.81], ["Ru", 4.868, 5.371, 19.85], ["Ru", 6.468, 0.305, 19.611], ["Ru", 7.757, 4.521, 19.575], ["Al", 4.975, 0.773, 21.855], ["Al", 6.264, 4.948, 21.877], ["Al", 2.701, 8.303, 21.825], ["Al", 1.46, 4.122, 21.776], ["Al", 3.558, 5.771, 21.888], ["Al", 2.286, 1.591, 21.877], ["Ru", 5.4, 7.481, 21.855], ["Ru", 4.134, 3.307, 21.852], ["Ru", 8.357, 6.572, 21.809], ["Ru", 7.043, 2.432, 21.775], ["Al", 6.858, 7.036, 24.001], ["Al", 5.59, 2.876, 23.998], ["Al", 2.034, 6.234, 24.027], ["Al", 0.762, 2.068, 24.013], ["Al", 2.924, 3.684, 24.019], ["Al", 4.215, 7.845, 24.017], ["Ru", 4.777, 5.385, 24.029], ["Ru", 3.514, 1.243, 24.026], ["Ru", 7.687, 4.507, 24.002], ["Ru", 6.408, 0.352, 24.008], ["F", 3.324, 1.236, 17.064], ["F", 2.927, 3.705, 17.485], ["Ru", 7.22, 4.596, 15.267], ["F", 4.56, 5.634, 16.915], ["Al", 0.02, 0.007, 17.309], ["F", 5.294, 7.759, 15.507], ["Al", 8.068, 2.131, 15.088], ["F", 4.202, 7.89, 17.725], ["Al", 6.117, 4.937, 17.613], ["Ru", 6.885, 2.467, 17.398]]}, "run_times": ["r²SCAN relaxation of a bulk crystal, in our DFT code (5 atoms): 85 s on 16 vCPUs (Intel Xeon).", "r²SCAN relaxation of the bulk crystals on their common plane lattice, in our DFT code (5 atoms): 40 s on 16 vCPUs (AMD EPYC).", "search for the stack's forms with the learned potentials PET-MAD-XS and PET-MAD, 10 runs (110 atoms): 1,127 to 3,598 s each on 16 vCPUs (AMD EPYC, Intel Xeon).", "r²SCAN relaxation of the stack, in our DFT code, 13 runs (105 to 110 atoms): 312 to 1,205 s each on 16 vCPUs (AMD EPYC, Intel Xeon).", "r²SCAN single point of a strained bulk crystal, in our DFT code (5 atoms): 123 s on 16 vCPUs (Intel Xeon).", "r²SCAN single point, in our DFT code, 5 runs (110 atoms): 40 to 56 s each on one H100.", "r²SCAN relaxation of the stack, in our DFT code, 2 runs (110 atoms): 27 to 31 s each on one H100.", "search for the weakest cut with the learned potentials PET-MAD-XS and PET-MAD, 2 runs (110 atoms): 305 to 461 s each on 16 vCPUs (AMD EPYC).", "r²SCAN relaxation of one of the parted halves, in our DFT code, 13 runs (49 to 61 atoms): 107 to 437 s each on 16 vCPUs (Intel Xeon).", "r²SCAN single point, in our DFT code, 3 runs (50 to 60 atoms): 866 to 3,377 s each on 16 vCPUs (Intel Xeon, Intel Xeon Platinum 8259CL).", "PBEsol relaxation of a bulk crystal, in our DFT code (5 atoms): 36 s on 16 vCPUs (AMD EPYC).", "PBEsol single point, in our DFT code, 2 runs (50 to 60 atoms): 581 to 746 s each on 16 vCPUs (Intel Xeon, Intel Xeon Platinum 8488C).", "RPBE relaxation of a bulk crystal, in our DFT code (5 atoms): 62 s on 16 vCPUs (Intel Xeon).", "RPBE single point, in our DFT code, 2 runs (50 to 60 atoms): 357 to 440 s each on 16 vCPUs (Intel Xeon).", "PBEsol single point, in our DFT code (110 atoms): 39 s on one H100.", "RPBE single point, in our DFT code (110 atoms): 21 s on one H100.", "r²SCAN transmission in our DFT code, 4 runs (210 atoms): 74 to 157 s each on one H100.", "PBEsol transmission in our DFT code (210 atoms): 135 s on one H100.", "LDA transmission in our DFT code (210 atoms): 169 s on one H100."]}